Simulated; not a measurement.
{"formula": "C12H15ClN2OS", "space_group": "P-1", "property": "electric field gradients and quadrupole couplings", "method": {"name": "r²SCAN+rVV10", "program": "dft", "known_error": "In our tests on 74 crystals, 83 quadrupole couplings of various elements lay typically 10% from the measured ones, and within 25% four times in five, though small ones can be far off."}, "notes": ["The gradients are for atoms at rest. Vzz is the tensor's principal value of largest size. A coupling is the size of eQVzz/h, for the isotope's tabulated quadrupole moment Q (Stone, IAEA, INDC(NDS)-0833, 2021). A site's number counts its element's sites in the structure's order.", "Our tests had no ²H, and no ¹⁴N in a molecule. Where water or a CH₃, NH₃ or NH₄ group turns, a measured coupling is an average, and can be far smaller.", "The remaining notes are on the crystal's structure and ground state.", "In a crystal of molecules, the gap in r²SCAN+rVV10 was typically 35 to 45% narrower than by G₀W₀ in our tests."], "caution": "Some of these results are doubtful; see the notes after them.", "structure": {"cell": {"a": 5.968, "b": 9.247, "c": 11.843, "alpha": 102.22, "beta": 96.03, "gamma": 93.67}, "sites": [["C", "2i", 0.0138, 0.3997, 0.2713], ["C", "2i", 0.0242, 0.8051, 0.0478], ["C", "2i", 0.0252, 0.7102, 0.1419], ["C", "2i", 0.0666, 0.313, 0.1679], ["C", "2i", 0.0854, 0.7151, 0.9332], ["C", "2i", 0.1946, 0.5422, 0.7279], ["C", "2i", 0.1893, 0.92, 0.6013], ["C", "2i", 0.2956, 0.6569, 0.9296], ["C", "2i", 0.3224, 0.927, 0.181], ["C", "2i", 0.3506, 0.5697, 0.8274], ["C", "2i", 0.4343, 0.1488, 0.4186], ["C", "2i", 0.4719, 0.9698, 0.7687], ["H", "2i", 0.0372, 0.593, 0.1054], ["H", "2i", 0.0908, 1.0062, 0.6446], ["H", "2i", 0.1307, 0.2777, 0.8179], ["H", "2i", 0.1333, 0.4228, 0.3497], ["H", "2i", 0.1243, 0.8118, 0.6158], ["H", "2i", 0.1649, 0.9147, 0.5079], ["H", "2i", 0.1946, 0.0692, 0.0122], ["H", "2i", 0.2292, 0.2677, 0.1657], ["H", "2i", 0.2567, 0.1204, 0.3835], ["H", "2i", 0.3322, 0.0198, 0.8112], ["H", "2i", 0.4193, 0.6804, 1.0066], ["H", "2i", 0.4536, 0.1446, 0.5104], ["H", "2i", 0.5112, 0.5215, 0.8246], ["H", "2i", 0.4824, 0.2636, 0.411], ["H", "2i", 0.4874, 0.8625, 0.7943], ["O", "2i", 0.1914, 0.1459, 0.9637], ["N", "2i", 0.1968, 0.9318, 0.0882], ["N", "2i", 0.4273, 0.9566, 0.6443], ["S", "2i", 0.2652, 0.7815, 0.2511], ["Cl", "2i", 0.2629, 0.431, 0.6008]], "relaxed_in": "r²SCAN+rVV10", "starting_structure": "a measured one from the Crystallography Open Database"}, "values": {"sites": {"C1": {"Vzz_1e21_V_per_m2": 2.53, "asymmetry": 0.21}, "C2": {"Vzz_1e21_V_per_m2": -2.09, "asymmetry": 0.71}, "C3": {"Vzz_1e21_V_per_m2": 2.45, "asymmetry": 0.5}, "C4": {"Vzz_1e21_V_per_m2": 3.02, "asymmetry": 0.07}, "C5": {"Vzz_1e21_V_per_m2": 2.62, "asymmetry": 0.35}, "C6": {"Vzz_1e21_V_per_m2": -3.56, "asymmetry": 0.67}, "C7": {"Vzz_1e21_V_per_m2": 2.31, "asymmetry": 0.19}, "C8": {"Vzz_1e21_V_per_m2": 2.99, "asymmetry": 0.03}, "C9": {"Vzz_1e21_V_per_m2": -3.21, "asymmetry": 0.93}, "C10": {"Vzz_1e21_V_per_m2": 2.52, "asymmetry": 0.25}, "C11": {"Vzz_1e21_V_per_m2": 2.38, "asymmetry": 0.3}, "C12": {"Vzz_1e21_V_per_m2": -1.81, "asymmetry": 0.87}, "H1": {"Vzz_1e21_V_per_m2": 2.77, "asymmetry": 0.02, "isotope": "2H", "quadrupole_coupling_size_MHz": 0.191, "highest_NQR_line_MHz": 0.145}, "H2": {"Vzz_1e21_V_per_m2": 2.74, "asymmetry": 0.07, "isotope": "2H", "quadrupole_coupling_size_MHz": 0.189, "highest_NQR_line_MHz": 0.145}, "H3": {"Vzz_1e21_V_per_m2": 2.75, "asymmetry": 0.02, "isotope": "2H", "quadrupole_coupling_size_MHz": 0.19, "highest_NQR_line_MHz": 0.143}, "H4": {"Vzz_1e21_V_per_m2": 2.86, "asymmetry": 0.07, "isotope": "2H", "quadrupole_coupling_size_MHz": 0.198, "highest_NQR_line_MHz": 0.151}, "H5": {"Vzz_1e21_V_per_m2": 2.59, "asymmetry": 0.07, "isotope": "2H", "quadrupole_coupling_size_MHz": 0.179, "highest_NQR_line_MHz": 0.138}, "H6": {"Vzz_1e21_V_per_m2": 2.75, "asymmetry": 0.06, "isotope": "2H", "quadrupole_coupling_size_MHz": 0.19, "highest_NQR_line_MHz": 0.145}, "H7": {"Vzz_1e21_V_per_m2": 2.57, "asymmetry": 0.18, "isotope": "2H", "quadrupole_coupling_size_MHz": 0.177, "highest_NQR_line_MHz": 0.141}, "H8": {"Vzz_1e21_V_per_m2": 2.89, "asymmetry": 0.05, "isotope": "2H", "quadrupole_coupling_size_MHz": 0.2, "highest_NQR_line_MHz": 0.152}, "H9": {"Vzz_1e21_V_per_m2": 2.78, "asymmetry": 0.07, "isotope": "2H", "quadrupole_coupling_size_MHz": 0.192, "highest_NQR_line_MHz": 0.147}, "H10": {"Vzz_1e21_V_per_m2": 2.51, "asymmetry": 0.06, "isotope": "2H", "quadrupole_coupling_size_MHz": 0.173, "highest_NQR_line_MHz": 0.132}, "H11": {"Vzz_1e21_V_per_m2": 2.81, "asymmetry": 0.08, "isotope": "2H", "quadrupole_coupling_size_MHz": 0.194, "highest_NQR_line_MHz": 0.149}, "H12": {"Vzz_1e21_V_per_m2": 2.68, "asymmetry": 0.06, "isotope": "2H", "quadrupole_coupling_size_MHz": 0.185, "highest_NQR_line_MHz": 0.142}, "H13": {"Vzz_1e21_V_per_m2": 2.86, "asymmetry": 0.06, "isotope": "2H", "quadrupole_coupling_size_MHz": 0.198, "highest_NQR_line_MHz": 0.152}, "H14": {"Vzz_1e21_V_per_m2": 2.56, "asymmetry": 0.07, "isotope": "2H", "quadrupole_coupling_size_MHz": 0.177, "highest_NQR_line_MHz": 0.136}, "H15": {"Vzz_1e21_V_per_m2": 2.57, "asymmetry": 0.06, "isotope": "2H", "quadrupole_coupling_size_MHz": 0.177, "highest_NQR_line_MHz": 0.135}, "O": {"Vzz_1e21_V_per_m2": 16.0, "asymmetry": 0.9, "isotope": "17O", "quadrupole_coupling_size_MHz": 9.89, "highest_NQR_line_MHz": 2.66}, "N1": {"Vzz_1e21_V_per_m2": -5.58, "asymmetry": 0.44, "isotope": "14N", "quadrupole_coupling_size_MHz": 2.76, "highest_NQR_line_MHz": 2.37}, "N2": {"Vzz_1e21_V_per_m2": -11.3, "asymmetry": 0.06, "isotope": "14N", "quadrupole_coupling_size_MHz": 5.61, "highest_NQR_line_MHz": 4.29}, "S": {"Vzz_1e21_V_per_m2": -20.5, "asymmetry": 0.87, "isotope": "33S", "quadrupole_coupling_size_MHz": 34.4, "highest_NQR_line_MHz": 19.3}, "Cl": {"Vzz_1e21_V_per_m2": 34.8, "asymmetry": 0.14, "Vzz_axis": "towards a neighbouring C", "isotope": "35Cl", "quadrupole_coupling_size_MHz": 68.8, "highest_NQR_line_MHz": 34.5}}}, "ground_state": {"method": "r²SCAN+rVV10", "program": "dft", "energy_above_hull_meV_per_atom": 232, "magnetic_order": "none"}, "notes_on_the_results": {"notes": ["By Löwdin's projections, Cl's p orbital along the axis of Vzz holds 1.27 electrons, and the two across it 1.94 each on average. These counts move charge from anions to cations, so they compare only between sites with like neighbours, and to about 0.03 electron. In our tests such counts followed large changes of a gradient, but not always those of about 10%.", "Where the asymmetry is near 1, Vzz's sign and axis say little."]}, "run_times": {"this_property": ["r²SCAN+rVV10 single point with electric field gradients (64 atoms, 72 k-points): 16 s on 16 vCPUs (AMD EPYC).", "r²SCAN+rVV10 single point (64 atoms, 72 k-points): 28 s on 16 vCPUs (AMD EPYC).", "Together these used 12 vCPU-minutes."]}}